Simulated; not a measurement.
{"formula": "Bi12TiO20", "space_group": "I23", "property": "surface energy and band edges", "of": {"face": "(3 1 0)", "termination": "Bi (out of Bi2O3), with half a plane of O at 0.34 Å, 3 O at 1.21 Å, half a plane of O at 1.37 Å, O at 1.68 Å, BiO3 (out of Bi2O3) at 1.80 Å and Bi2O at 2.04 Å beneath it as cut"}, "method": {"name": "r²SCAN on a slab, with HSE06 for the band edges that are marked so", "program": "dft", "known_error": "In our tests on ten faces, ionisation energies were on average 0.4 eV off in HSE06 and 0.8 in r²SCAN, and up to 1.1 and 1.7 too low (MgO), and seven faces' affinities 0.3 and 0.4 eV off on average, and up to 0.9 and 1.2; the surface energy is untested."}, "notes": ["The cut isn't flat, but goes round some atoms.", "The cut breaks 12.1 Bi–O (2.08 to 2.63 Å) bonds per nm², for the two new faces together.", "The slab is bare and stoichiometric. A learned potential (PET-OMat) chose its cut and starting positions, from which r²SCAN relaxed it, with its middle held. A reconstruction may have been missed.", "The remaining notes are on the crystal's structure and ground state.", "With spin–orbit coupling a gap in r²SCAN is usually too narrow, so it needn't be nearer the real one than the gap without."], "caution": "The crystal's structure or ground state is in some doubt; see the notes after the results.", "structure": {"cell": {"a": 10.216}, "sites": [["Bi", "24f", 0.0159, 0.1769, 0.3189], ["Ti", "2a", 0, 0, 0], ["O", "8c", 0.1932, 0.1932, 0.1932], ["O", "8c", 0.3967, 0.3967, 0.3967], ["O", "24f", 0.0125, 0.3667, 0.7479]], "relaxed_in": "r²SCAN", "starting_structure": "a calculated one from the Materials Project", "slab": {"atoms": 198, "thickness_A": 19.4, "surface_cell": {"a": 10.22, "b": 16.94, "gamma": 107.5}}}, "values": {"surface_energy_J_per_m2": 0.54, "ionisation_energy_eV": 5.31, "electron_affinity_eV": 2.45, "ionisation_energy_hse06_eV": 5.75, "electron_affinity_hse06_eV": 2.22, "gap_at_face_eV": 2.86, "tensile_surface_stress_averaged_over_directions_N_per_m": 0.2, "outer_atoms_move_out_from_slab_middle_A": {"Bi": -0.12}}, "ground_state": {"method": "r²SCAN", "program": "dft", "energy_above_hull_meV_per_atom": 0, "magnetic_order": "none"}, "notes_on_the_results": {"notes": ["The values leave out spin–orbit coupling, which takes the crystal's gap from 2.86 to 2.57 eV, and can move both band edges.", "The remaining notes are on the crystal's structure and ground state.", "The ground state's band edges weren't searched for again with spin–orbit coupling, so its gap with that may be too wide.", "Without spin–orbit coupling, a wide gap in r²SCAN of an oxide of Bi is typically within about 10% of the measured edge of absorption."]}, "run_times": {"this_property": ["The learned potential PET-OMat, first guess at the structure, which DFT may not use (33 atoms): 10 s on 4 vCPUs (AMD EPYC).", "The learned potential PET-OMat, screening and relaxations of candidate slabs, 6 runs: from 9 s (at most 128 atoms) to 8.4 min (at most 200 atoms, 5 faces) on 16 vCPUs, summing to 20 min.", "r²SCAN relaxation in a fixed cell, 6 runs (cell with vacuum): from 32 s (66 atoms, 4 k-points, 7 steps) to 2.9 min (198 atoms, 2 k-points, 8 steps) on 16 vCPUs, summing to 9.7 min.", "r²SCAN single point, 18 runs: from 17 s (66 atoms, 4 k-points, cell with vacuum) to 16 min (165 atoms, 28 k-points, cell with vacuum) on 16 vCPUs, summing to 66 min.", "r²SCAN single point, 4 runs (33 atoms): from 32 s (32 k-points) to 63 s (36 k-points) on 4 vCPUs (AMD EPYC), summing to 3.3 min.", "r²SCAN single point with band energies, 3 runs (cell with vacuum): from 2.0 min (99 atoms, 4 k-points, bands at 14 k-points) to 15 min (198 atoms, 4 k-points, bands at 10 k-points) on 16 vCPUs, summing to 19 min.", "r²SCAN single point with band energies (33 atoms, 3×3×3 k-mesh, bands at 1 k-point): 19 s on 4 vCPUs (AMD EPYC).", "HSE06 single point with band energies (33 atoms, 3×3×3 k-mesh, bands at 2 k-points): 1.7 min on 16 vCPUs (AMD EPYC).", "HSE06 single point (132 atoms, 2 k-points, cell with vacuum): 2.5 h on 32 vCPUs (Intel Xeon).", "HSE06 single point, 2 runs (66 atoms, 4 k-points, cell with vacuum): 36 to 61 min each on 16 vCPUs (AMD EPYC).", "Together these used 136 vCPU-hours.", "These runs were for 6 cuts of its faces together."]}}